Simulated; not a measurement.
{"formula": "NaInGe", "space_group": "F-43m", "property": "relaxed structure and formation energy", "method": {"name": "r²SCAN", "program": "dft", "known_error": "On alloys and other crystals with few anions or none in our tests, it missed measured formation enthalpies by 0.05 eV per atom and volumes by 1.5% on average. Its competing phases and elements may have used any of our builds. Put on one zero, their energies agreed within 0.13 meV per atom in nine of ten, but about one magnetic run in fifty ended in another state."}, "notes": ["A learned potential took the relaxation's first steps, and DFT finished it. No distortion of lower symmetry was looked for, except any that an order of spins or orbitals brings, so the crystal may be unstable against one.", "The hull is built from a list of measured and predicted phases of these elements, in the same method. Most of those were relaxed by a learned potential and then loosely by DFT, which in a few left the potential's cell as it was.", "The formation energy is relative to bcc Na, tetragonal In and diamond Ge."], "caution": "Some of these results are doubtful; see the notes after them.", "structure": {"cell": {"a": 6.602}, "sites": [["Na", "4a", 0, 0, 0], ["In", "4b", 0.5, 0.5, 0.5], ["Ge", "4c", 0.25, 0.25, 0.25]], "relaxed_in": "r²SCAN", "before_relaxation": {"source": "a calculated one from the Open Quantum Materials Database", "space_group": "F-43m", "cell": {"a": 6.692}, "sites": [["Na", "4a", 0, 0, 0], ["In", "4b", 0.5, 0.5, 0.5], ["Ge", "4c", 0.25, 0.25, 0.25]]}}, "values": {"formation_energy_eV_per_atom": -0.21, "energy_above_hull_meV_per_atom": 14, "cohesive_energy_eV_per_atom": 2.66, "band_gap_eV": 0.0, "states_at_fermi_level_per_eV_per_atom": 0.011, "unenhanced_sommerfeld_coefficient_mJ_per_K2_per_mol_of_atoms": 0.03, "density_g_per_cm3": 4.86, "volume_Å3_per_atom": 23.98, "magnetic_order": "none", "dimensions_of_bonding": 3, "is_polar": false, "nearest_neighbours_Å": {"In–Ge": 2.86, "Na–Ge": 2.86}, "neighbours": {"Na": "4 Ge at 2.86 Å and 6 In at 3.30 Å", "In": "4 Ge at 2.86 Å and 6 Na at 3.30 Å", "Ge": "4 In at 2.86 Å and 4 Na at 2.86 Å"}, "lowest_mixture_of_other_formulas": [{"formula": "NaIn2", "space_group": "Imma", "share_of_atoms": 0.5, "formation_energy_eV_per_atom": -0.238, "structure_is_from": "Alexandria"}, {"formula": "NaGe", "space_group": "P2_1/c", "share_of_atoms": 0.333, "formation_energy_eV_per_atom": -0.212, "structure_is_from": "the Materials Project"}, {"formula": "Ge", "share_of_atoms": 0.167}], "energy_above_that_mixture_meV_per_atom": -20}, "notes_on_the_results": {"notes": ["The states at the Fermi level are averaged over about 0.1 eV. The mesh of k-points doesn't resolve so few, so they and the Sommerfeld coefficient are only rough.", "The crystal lies 14 meV per atom above another structure of this formula, one from Alexandria in space group P6_3mc. That structure has a formation energy of −0.224 eV per atom and 22.9 Å³ per atom, and is listed with 6 atoms in its primitive cell. On its own mesh of k-points, that structure's gap is zero in r²SCAN.", "The relaxed crystal is itself among the listed phases, one built by analogy with a form of LiInGe.", "No moments survive from a start with parallel spins.", "Any gap is under 0.05 eV, as the valence and conduction bands touch or nearly do. They are at most 0.01 eV apart.", "Its bands, in r²SCAN, touch or overlap only slightly, and that functional can close a real gap."]}, "run_times": {"relaxation_and_ground_state": ["The learned potential PET-MAD, first guess at the structure, which DFT may not use (3 atoms): 14 s on 4 vCPUs (AMD EPYC).", "r²SCAN single point, 3 runs (3 atoms): from 4 s (432 k-points, light settings) to 6 s (5×5×5 k-mesh, spin-polarised) on 4 vCPUs (Intel Xeon), summing to 15 s.", "r²SCAN relaxation, 2 runs (3 atoms, 4 steps): 6 s (8×8×8 k-mesh) and 15 s (14×14×14 k-mesh) on 4 vCPUs (Intel Xeon).", "r²SCAN single point with band energies, 3 runs (3 atoms, 9×9×9 k-mesh): from 6 s (bands at 9 k-points) to 12 s (bands at 332 k-points) on 4 vCPUs (Intel Xeon), summing to 30 s.", "Together these used 5.3 vCPU-minutes."]}}